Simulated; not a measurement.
{"formula": "Y5Ni2Te", "space_group": "I4/mcm", "property": "plasma frequency and Fermi velocity", "method": {"name": "r²SCAN", "program": "The DFT code and BoltzTraP2 26.3.1", "known_error": "In our tests on 28 metals, its plasma frequencies missed the measured ones by 13% in the median and were mostly too high, most of all in the magnets Fe and FeSn, at 1.7 and 2.6 times the measured."}, "notes": ["BoltzTraP2 interpolated the bands from 380 irreducible k-points. The sums over the Fermi surface are at 300 K, without spin–orbit coupling. The plasma frequency is Drude's, unscreened. All electrons are taken to have one mean free path λ, which isn't calculated. Correlations that make electrons heavier are left out."], "structure": {"cell": {"a": 7.712, "c": 13.194}, "sites": [["Y", "4c", 0, 0, 0], ["Y", "16l", 0.1544, 0.6544, 0.1352], ["Ni", "8h", 0.3656, 0.8656, 0], ["Te", "4a", 0, 0, 0.25]], "relaxed_in": "r²SCAN", "starting_structure": "a calculated one from the Alexandria database"}, "values": {"plasma_frequency_eV": 2.05, "rms_fermi_velocity_1e5_m_per_s": 2.35, "resistivity_times_mean_free_path_1e-16_ohm_m2": 29.1}, "ground_state": {"method": "r²SCAN", "program": "dft", "energy_above_hull_meV_per_atom": 22, "magnetic_order": "none"}, "notes_on_the_results": {"notes": ["On their own k-mesh, these sums have 0.72 states per eV and atom at the Fermi level.", "The resistivity times λ is 27.9 × 10⁻¹⁶ Ω m² in the ab plane and 31.7 along c, with a harmonic mean of 29.1."]}, "run_times": {"this_property": ["r²SCAN single point with band energies, 7 runs (16 atoms, 5×5×5 k-mesh): from 12 s (bands at 66 k-points) to 72 s (bands at 320 k-points) on 16 vCPUs (Intel Xeon), summing to 4.4 min.", "BoltzTraP2, band interpolation and Boltzmann transport, 4 runs (16 atoms, 11 bands): from 2 s (27 irreducible k-points) to 4 s (380 irreducible k-points) on 4 vCPUs (AMD EPYC), summing to 12 s.", "Together these used 71 vCPU-minutes."]}}